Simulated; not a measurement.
{"formula": "Sr2FeAmO6", "space_group": "Fm-3m", "property": "Bader charges", "method": {"name": "r²SCAN+U (U = 2.5 eV on Fe), with Bader's analysis of the density", "program": "our DFT code", "known_error": "In our tests on over 100 crystals, our DFT code's and VASP's mean charges of an element differed by 0.01 e in the median, and by about 0.3 e at most, in perchlorates, where our DFT code's match a calculation with all the electrons."}, "notes": ["A Bader charge is not an oxidation state: in a salt it's usually smaller, and in an alloy it also counts how the atoms share the space.", "Our own script averages the atoms' charges, and gives any maximum of the density on a bond between two like atoms of a non-metal or metalloid to those atoms.", "The values leave out spin–orbit coupling.", "The remaining notes are on the crystal's structure and ground state.", "Nearly all the compounds of Am from which the hull is built are copies of like elements' compounds, so a missing competing phase is likelier than usual.", "A partly filled 5f shell has several states in r²SCAN, and a calculation can end in one that is up to 0.1 eV per atom above the lowest, with another gap and another ranking of the magnetic orders. In our tests against measurement, r²SCAN bound trivalent americium too weakly, by about 0.8 eV for each Am atom, and tetravalent by 0.4. So it can make americium divalent where it really isn't.", "The ground state's moments on americium are the spins alone, without the orbital moments that spin–orbit coupling brings. In trivalent americium, the usual kind, the orbital moment cancels the spin, so americium may really have no moment.", "r²SCAN puts the filled 5f levels of americium too high and the empty ones too low, so the real gap may be much wider than r²SCAN's, as it was by 1.5 to 2 eV in our tests of three dioxides.", "r²SCAN+U can choose the wrong magnetic order, or give one to a crystal that really has none."], "values": {"mean_charges_e": {"Sr": 1.65, "Fe": 1.96, "Am": 2.34, "O": -1.26}, "mean_basin_volumes_Å3": {"Sr": 17.1, "Fe": 7.1, "Am": 13.8, "O": 13.5}}, "structure": {"cell": {"a": 8.166}, "sites": [["Sr", "8c", 0.25, 0.25, 0.25], ["Fe", "4a", 0, 0, 0], ["Am", "4b", 0.5, 0.5, 0.5], ["O", "24e", 0.242, 0, 0]], "relaxed_in": "r²SCAN+U (U = 2.5 eV on Fe)", "starting_structure": "a guess, made by putting other elements into another crystal's structure, with its cell estimated from like compounds, by learned potentials and a fit to DFT's volumes"}, "ground_state": {"method": "r²SCAN+U", "program": "our DFT code", "energy_above_hull_meV_per_atom": 29, "magnetic_order": "ferromagnetic"}, "notes_on_the_results": {"notes": ["The remaining notes are on the crystal's structure and ground state.", "The crystal lies 29 meV per atom above another structure of this formula, one built by analogy with a form of Sr₂FeUO₆, in space group P2_1/c."]}, "run_times": {"this_property": ["Our DFT code, r²SCAN+U single point with Bader charges (10 atoms, 7×7×7 k-mesh, spin-polarised): 17 s on 4 vCPUs (Intel Xeon)."]}}